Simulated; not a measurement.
{"formula": "K2CaI2Br2", "space_group": "Immm", "property": "spin–orbit splittings at the band edges", "method": {"name": "r²SCAN with spin–orbit coupling", "program": "dft", "known_error": "In our tests on 11 semiconductors with no atom heavier than tellurium, r²SCAN's split-off energies were typically 5% under the measured ones (in Carrier and Wei, arXiv:cond-mat/0403409), while its gaps are usually too narrow, and its spin splittings have had only one test against measurement (Sakano et al., arXiv:1205.3005)."}, "notes": ["The bands, and so the gap, were made self-consistent with spin–orbit coupling, with no atom moved.", "The crystal has an inversion, which with time reversal keeps every level twofold, so no band's spins are split.", "The remaining notes are on the crystal's structure and ground state.", "The gap of a halide in r²SCAN+rVV10 is typically 25 to 35% too narrow, by our tests.", "With spin–orbit coupling a gap in r²SCAN+rVV10 is usually too narrow, so it needn't be nearer the real one than the gap without."], "structure": {"cell": {"a": 4.317, "b": 7.441, "c": 15.808}, "sites": [["K", "4i", 0, 0, 0.3587], ["Ca", "2b", 0, 0.5, 0.5], ["I", "4j", 0.5, 0, 0.1922], ["Br", "4g", 0, 0.2643, 0]], "relaxed_in": "r²SCAN+rVV10", "starting_structure": "a calculated one from the Alexandria database"}, "values": {"r²SCAN_gap_without_the_coupling_eV": 3.62, "r²SCAN_gap_with_the_coupling_eV": 3.47, "valence_top_at": "Γ", "conduction_bottom_at": "Γ", "valence_spin_splitting_meV": 0, "valence_spin_splitting_coefficient_α_eV_Å": 0, "conduction_spin_splitting_meV": 0, "conduction_spin_splitting_coefficient_α_eV_Å": 0}, "ground_state": {"method": "r²SCAN+rVV10", "program": "dft", "energy_above_hull_meV_per_atom": 50, "magnetic_order": "none"}, "notes_on_the_results": {"notes": ["Without the coupling, neither edge is a threefold level that lies clear of the other bands, so no split-off energy is given."]}, "run_times": {"this_property": ["r²SCAN single point, 2 runs (7 atoms): 7 s (48 k-points) and 13 s (160 k-points) on 4 vCPUs (Intel Xeon).", "r²SCAN single point with band energies, 2 runs (7 atoms, 48 k-points): 8 s (bands at 4 k-points) and 18 s (bands at 62 k-points) on 4 vCPUs (Intel Xeon).", "r²SCAN+SOC single point with band energies (7 atoms, 48 k-points, with a search for the band edges over many further k-points): 19 s on 16 vCPUs (Intel Xeon).", "Together these used 8.1 vCPU-minutes."]}}